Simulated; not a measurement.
{"formula": "CaV2O6", "space_group": "C2/m", "property": "point defect", "of": {"defect": "Li on Ca's site"}, "method": {"name": "DD-RSH-CAM supercell at one k-point, with the atoms held where r²SCAN left them after a search in PBEsol, and corrected for its size", "program": "VASP 6.6.1, with our DFT code for the band gap and the permittivities, and pydefect 0.10.1 for the correction", "known_error": "Four deep acceptors' levels were 0.4 to 1.2 eV deeper than measured."}, "notes": ["Charges from +1 to −1 were calculated, in a supercell of 54 atoms whose images lie 9.5 Å apart. There, at one mean-value k-point, away from Γ, VASP relaxed nine defect structures with PBEsol, and then, with r²SCAN, the best at each charge that the defect held. A relaxation stops, often at its first step in the second functional, once it is predicted to gain under 4 meV more in the first or 8 meV in the second, and that gain is counted. One that runs out of steps may have up to 50 meV left. The size correction (after Kumagai and Oba) uses a static permittivity of 7.4 to 17.5 by axis.", "VASP then ran DD-RSH-CAM on three of the defect's structures and on the perfect cell, with the atoms held. Those are the states that were stable in r²SCAN or might become so, and the hybrid hasn't tested any other charge. The valence-band top is the perfect cell's highest level, moved by r²SCAN's step from its k-point to the true top, and the gap of 6.4 eV is DD-RSH-CAM's by our DFT code. DD-RSH-CAM's share of exact exchange falls from 100% at short range to 27% at long range, which is the inverse of the crystal's electronic permittivity, and is half way between at 0.4 Å. Where a band edge is made of d levels whose shell isn't full, DD-RSH-CAM's gap can be far too wide: by 1 to 3 eV in the monoxides from MnO to NiO (Liu et al., 2020, J. Phys.: Condens. Matter 32, 015502). In our tests it is 0.7 eV too wide in TiO₂, whose shell is empty, and in LiCoO₂, whose cobalt has no moment, it is 6.5 eV where HSE06 gives 4.2.", "Only the nearest neighbours are listed, so longer bonds may be left out.", "The remaining notes are on the crystal's structure and ground state.", "In our tests on thirteen oxides of pentavalent V, the gap in r²SCAN was from 13% narrower than the measured one to 30% wider, and more often wider."], "caution": "Some of these results are doubtful; see the notes after them.", "structure": {"cell": {"a": 10.114, "b": 3.636, "c": 7.131, "beta": 103.5}, "sites": [["Ca", "2a", 0, 0, 0], ["V", "4i", 0.2362, 0, 0.6712], ["O", "4i", 0.0902, 0, 0.7284], ["O", "4i", 0.246, 0, 0.3964], ["O", "4i", 0.3601, 0, 0.874]], "relaxed_in": "r²SCAN", "starting_structure": "a calculated one from the Materials Project"}, "values": {"host_band_gap_eV": 6.41, "stable_charges": [0, -1], "further_charges_may_be_stable": true, "transition_levels": [{"charges": "0/-1", "above_valence_band_eV": 2.25, "below_conduction_band_eV": 4.16}]}, "ground_state": {"method": "r²SCAN", "program": "our DFT code", "energy_above_hull_meV_per_atom": 0, "magnetic_order": "none"}, "notes_on_the_results": {"notes": ["As the Fermi level rises through the gap, the defect's charge goes from 0 to −1. (0/−1) lies 2.25 eV above the valence-band top and 4.16 eV below the conduction-band bottom. No positive state was found to be stable in the gap (but no starting structure put a second hole into the first one's distortion).", "Counting from the valence-band top, the study from r²SCAN's energies, in HSE06's gap of 4.5 eV, has (0/−1) at 1.06 eV. That puts (0/−1) 3.45 eV below HSE06's conduction-band bottom. That study's energy at a charge of 0 isn't plain r²SCAN's, whose self-interaction tends to spread a carrier. The trapped hole's energy is taken from its orbital, as calculated in the same structure without that carrier.", "At a charge of −1, it has 6 O at 2.19 to 2.35 Å, where Ca had 6 O at 2.34 Å. At a charge of 0, with one unpaired electron and 93% of the atoms' spin on two O and one V, it has 6 O at 2.10 to 2.47 Å, where Ca had 6 O at 2.34 Å.", "At a charge of 0, DD-RSH-CAM leaves a force of 2.1 eV/Å, net of any in the perfect cell, on an atom, so that state might gain up to some tenths of an eV by relaxing. With self-interaction taken out, the study in r²SCAN traps a hole 1.06 eV from the valence-band top, at a charge of 0. Methods can differ by half an eV or more on such a carrier, even on one structure.", "The remaining notes are on the crystal's structure and ground state.", "Only estimates put some other structures of this formula higher, so one may still be lower. They rest partly on stored DFT results in our DFT code's r²SCAN and our DFT code's r²SCAN+rVV10, shifted by a fit to the scale of our DFT code's r²SCAN, and partly on a structure that a learned potential relaxed, and DFT didn't."]}, "run_times": {"this_property": ["Our DFT code, r²SCAN DFPT permittivity and Born charges with their ground state (9 atoms, 100 k-points, 100-point k-mesh for the density and further k-points of its own for the field's response): 8 s on 16 vCPUs (AMD EPYC).", "Our DFT code, RPA@r²SCAN dielectric matrix at one q-point with its ground state (9 atoms, 9 k-points, 1,145 empty bands, 150 eV screening cutoff): 27 s on 16 vCPUs (Intel Xeon).", "Our DFT code, DD-RSH-CAM single point (9 atoms, 50 k-points): 37 s on 16 vCPUs (Intel Xeon).", "Our DFT code, DD-RSH-CAM's screened stand-in single point with band energies (9 atoms, 50 k-points, bands at 4 k-points): 39 s on 16 vCPUs (AMD EPYC).", "Our DFT code, r²SCAN single point (9 atoms, 100 k-points): 4 s on 4 vCPUs (AMD EPYC 9R45).", "Our DFT code, HSE06 single point with band energies (9 atoms, 50 k-points, bands at 4 k-points): 35 s on 16 vCPUs (AMD EPYC).", "Our DFT code, r²SCAN single point with band energies (9 atoms, 162 k-points, bands at 4 k-points): 9 s on 4 vCPUs (AMD EPYC).", "Our DFT code, r²SCAN DFPT Γ-point phonons, permittivity and Born charges with their ground state (9 atoms, 100 k-points, 100-point k-mesh for the density and further k-points of its own for the field's response): 62 s on 4 vCPUs (Intel Xeon Platinum 8488C).", "pydefect, finite-size charge corrections, 16 runs: 2 to 3 s each on 4 vCPUs (AMD EPYC), summing to 36 s.", "Its runs, timed or not, include those on the perfect crystal, and the semilocal search for the defect's structures."]}}